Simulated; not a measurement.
{"formula": "AgCd2GaS4", "space_group": "Pmn2_1", "property": "the gap in a hybrid made for molecules, with unscreened exchange at long range", "method": {"name": "a long-range corrected hybrid, starting from the crystal as relaxed in r²SCAN", "program": "dft", "settings": {"hybrid": "CAM-B3LYP"}, "run_in": "CAM-B3LYP", "as_run": ["The DFT code calculated the crystal as relaxed in r²SCAN, with no atom moved, in CAM-B3LYP, which has 19% exact exchange at short range and 65% at long range, with parameters fitted to molecules."], "in_general": "CAM-B3LYP (Yanai et al., 2004) and LC-ωPBE (Vydrov and Scuseria, 2006) lack a crystal's screening. Spin–orbit coupling and zero-point motion are left out. Allowing for those, in our tests CAM-B3LYP's gaps were 1 to 3 eV too wide in semiconductors and main-group oxides, and LC-ωPBE's 4 to 5, reaching 5 and 7 with partly filled d shells. CAM-B3LYP was within about 1 eV in alkali halides and alkaline-earth fluorides. The DFT code gives the levels and the moments. Our own scripts find the band edges, taking levels between the k-mesh's points from a like hybrid of shorter range."}, "notes": ["The DFT code calculated the crystal as relaxed in r²SCAN, with no atom moved, in CAM-B3LYP, which has 19% exact exchange at short range and 65% at long range, with parameters fitted to molecules."], "structure": {"cell": {"a": 8.178, "b": 6.926, "c": 6.631}, "sites": [["Ag", "2a", 0, 0.1596, 0], ["Cd", "4b", 0.2472, 0.3239, 0.496], ["Ga", "2a", 0, 0.8228, 0.4998], ["S", "2a", 0, 0.1338, 0.6146], ["S", "2a", 0, 0.8201, 0.1557], ["S", "4b", 0.2324, 0.6749, 0.6125]], "relaxed_in": "r²SCAN", "starting_structure": "a measured one from the Crystallography Open Database"}, "values": {"band_gap_by_CAM-B3LYP_in_eV": 4.85}, "notes_on_the_results": {"notes": ["Band gap (CAM-B3LYP): 4.85 eV, direct, at Γ. r²SCAN's own gap is 1.59 eV, and direct."]}, "run_times": {"this_calculation": ["CAM-B3LYP single point (16 atoms, 36 k-points): 2.2 min on 16 vCPUs (Intel Xeon).", "The DFT code, double-range-separated hybrid single point with band energies (16 atoms, 36 k-points, bands at 4 k-points): 3.0 min on 16 vCPUs (Intel Xeon).", "Together these used 84 vCPU-minutes."]}}